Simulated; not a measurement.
{"formula": "UO3", "space_group": "P2_12_12_1", "property": "lattice thermal conductivity", "of": {"temperature_K": 600}, "method": {"name": "the phonons' Boltzmann equation with three-phonon, four-phonon and isotope scattering, and wave-like tunnelling between branches, on forces from r²SCAN", "program": "The DFT code, phono3py 4.13 and FourPhonon 1.3, with our own scripts for the force constants", "known_error": "In our test of r²SCAN near 300 K on 7 crystals with such strongly damped phonons, it was typically a factor of 1.4 from the measured value, and mostly too low."}, "notes": ["The conductivity is a mean over directions, for the perfect lattice as it is at 0 K, whether or not that survives to this temperature.", "The force constants were fitted to the forces in 86 randomly displaced supercells, with Born charges found by perturbation theory with r²SCAN.", "The strongest bonds set the cubic forces' share, which says little of a loosely held atom.", "The carriers' medians are weighted by the heat that each mode carries, and that of the free path needn't be the product of the other two. These medians follow whichever modes still carry the heat, so more scattering can raise them.", "Branches are counted from the lowest at each wavevector.", "The phonons' mesh has 405 wavevectors, and a listed mode's share of the heat is that of all its equivalent wavevectors together. The modes nearest Γ also stand for the longer waves that the mesh misses, so their shares, and those of the lowest frequencies, depend on the mesh.", "Tunnelling between branches is in the conductivity, and is left out of the shares of the heat and of the medians.", "Wavevectors q are in the reciprocal axes of the conventional cell.", "The vibrations are calculated without spin–orbit coupling, which can shift them with such heavy atoms.", "The remaining notes are on the crystal's structure and ground state.", "The measured crystal that matches it was made under high pressure, and may be only metastable at normal pressure.", "A real form can lie above another if it is made at high pressure or temperature. DFT can also misrank two forms, as r²SCAN puts rutile above anatase, and hcp Co above bcc.", "Where empty 5f levels set the gap, that in r²SCAN can be far narrower than a hybrid functional's, and we haven't tested it against measurement.", "With spin–orbit coupling a gap in r²SCAN is usually too narrow, so it needn't be nearer the real one than the gap without."], "caution": "Some of these results are doubtful; see the notes after them.", "structure": {"cell": {"a": 5.242, "b": 5.485, "c": 7.507}, "sites": [["U", "4a", 0.2168, 0.1205, 0.1836], ["O", "4a", 0.0391, 0.8608, 0.0909], ["O", "4a", 0.0773, 0.6167, 0.7477], ["O", "4a", 0.0857, 0.8688, 0.426]], "relaxed_in": "r²SCAN", "starting_structure": "a measured one from the Crystallography Open Database"}, "values": {"conductivity_W_per_m_K": 2.1, "conductivity_by_axis_W_per_m_K": {"a": 2.3, "b": 2.4, "c": 1.6}, "isotopically_pure_conductivity_W_per_m_K": 2.1, "conductivity_in_100_nm_grains_W_per_m_K": 1.9, "conductivity_by_axis_within_one_100_nm_grain_W_per_m_K": {"a": 2.0, "b": 2.1, "c": 1.5}, "frequency_below_which_heat_is_carried_in_100_nm_grains_cm-1": {"50%": 60, "90%": 654}, "percent_of_heat_by_the_lowest_three_branches_in_100_nm_grains": 60, "lattice_thermal_diffusivity_mm2_per_s": 0.73, "isochoric_heat_capacity_MJ_per_m3_K": 2.87, "heat_carriers": {"median_free_path_nm": 7.3, "median_speed_km_per_s": 2.1, "median_lifetime_ps": 3.2, "percent_of_heat_capacity_that_carries_half_the_heat": 1.5}, "frequency_below_which_heat_is_carried_cm-1": {"50%": 53, "90%": 531}, "percent_of_heat_by_frequency_cm-1": {"0 to 100": 74, "100 to 200": 8, "200 to 300": 4, "300 to 400": 2, "400 to 500": 1, "500 to 600": 1, "600 to 700": 3, "700 to 800": 4, "over 800": 3}, "percent_of_heat_by_branch": {"1": 24, "2": 22, "3": 18, "4": 4, "5": 4, "6": 2, "7 to 48": 26}, "modes_that_carry_the_most_heat": [{"branch": 3, "at": "q = (0, 1/9, 0)", "equivalent_wavevectors": 2, "frequency_cm-1": 27, "speed_km_per_s": 4.0, "lifetime_ps": 19, "percent_of_heat": 2.9}, {"branch": 3, "at": "q = (1/9, 0, 0)", "equivalent_wavevectors": 2, "frequency_cm-1": 30, "speed_km_per_s": 4.2, "lifetime_ps": 12, "percent_of_heat": 2.1}, {"branch": 1, "at": "q = (1/9, 1/9, 0)", "equivalent_wavevectors": 4, "frequency_cm-1": 20, "speed_km_per_s": 2.2, "lifetime_ps": 24, "percent_of_heat": 2.1}, {"branch": 1, "at": "q = (1/9, 1/9, 1/5)", "equivalent_wavevectors": 8, "frequency_cm-1": 27, "speed_km_per_s": 2.0, "lifetime_ps": 14, "percent_of_heat": 2.0}, {"branch": 2, "at": "q = (1/9, 1/9, 0)", "equivalent_wavevectors": 4, "frequency_cm-1": 21, "speed_km_per_s": 1.9, "lifetime_ps": 27, "percent_of_heat": 1.8}, {"branch": 1, "at": "q = (0, 1/9, 1/5)", "equivalent_wavevectors": 4, "frequency_cm-1": 24, "speed_km_per_s": 2.1, "lifetime_ps": 19, "percent_of_heat": 1.8}, {"branch": 1, "at": "q = (1/9, 0, 0)", "equivalent_wavevectors": 2, "frequency_cm-1": 16, "speed_km_per_s": 2.3, "lifetime_ps": 31, "percent_of_heat": 1.7}, {"branch": 3, "at": "q = (1/9, 1/9, 1/5)", "equivalent_wavevectors": 8, "frequency_cm-1": 53, "speed_km_per_s": 3.7, "lifetime_ps": 3.1, "percent_of_heat": 1.5}], "heat_capacity_weighted_anharmonic_linewidth_percent_of_frequency": 5.2, "cubic_forces_at_classical_thermal_displacements_percent_of_harmonic": 22, "four_phonon_percent_of_heat_carrying_phonons_scattering": 10, "tunnelling_percent_of_conductivity": 25}, "ground_state": {"method": "r²SCAN", "program": "dft", "energy_above_hull_meV_per_atom": 22, "magnetic_order": "none"}, "notes_on_the_results": {"notes": ["The conductivity would be 8% higher without four-phonon scattering, and unchanged in the relaxation-time approximation.", "Our own correction for the longest sound waves, which phono3py's mesh samples poorly, gives 9% of the conductivity.", "The grains' walls are taken to scatter every phonon. The conductivity in grains includes 0.52 W/(m K) of tunnelling, which was calculated again with the walls' scattering added to the modes' widths. The values by axis within one grain include tunnelling.", "Tunnelling isn't calculated again for the mean values without four-phonon scattering and with one isotope of each element, but is held at 0.52 W/(m K).", "By the fitted force constants, the lowest optical mode at Γ is 65 cm⁻¹, moving the atoms mostly along b, with 89% of its kinetic energy on U and 11% on O; and the lowest mode of the waves that double the cell, at q = (0, 0, 1/2), is 43 cm⁻¹, moving the atoms mostly along b, with 84% of its kinetic energy on U and 16% on O. A mode can be low because its atoms are heavy, so these shares needn't show which atom is held most loosely.", "At 600 K its phonons are strongly damped. Heat then also shifts their frequencies, which is left out, and can change the value by a third or more.", "A separate calculation of its harmonic spectrum, by frozen waves, found no imaginary mode at its own wavevectors.", "The remaining notes are on the crystal's structure and ground state.", "The crystal lies 22 meV per atom above another structure of this formula, one from our own calculations in space group I4/mmm."]}, "run_times": {"this_property": ["Drawing of randomly displaced supercells: 2 s on 4 vCPUs (AMD EPYC).", "r²SCAN single point, 62 runs: from 7 s (80 atoms, 3 k-points) to 44 s (80 atoms, 6 k-points) on 16 vCPUs, summing to 21 min.", "r²SCAN single point, 28 runs: from 32 s to 62 s (both of those: 48 atoms, 6 k-points) on 4 vCPUs (Intel Xeon), summing to 20 min.", "r²SCAN DFPT permittivity and Born charges with their ground state (16 atoms, 72 k-points, 288-point k-mesh for the field's response in a reduced basis): 4.6 min on 16 vCPUs (Intel Xeon).", "phono3py and FourPhonon, phonon Boltzmann transport with three-phonon scattering and randomly sampled four-phonon processes, after a fit of force constants to given forces (16 atoms, 405 three-phonon q-points): 3.8 min on 16 vCPUs (Intel Xeon).", "Together these used 9.1 vCPU-hours."]}}